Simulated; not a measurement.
{"formula": "KCoMoS3", "space_group": "P2_1/m", "property": "refractive index and optical absorption", "method": {"name": "r²SCAN by independent particles, moved to HSE06's gap, without excitons, local fields, phonons or spin–orbit coupling", "program": "dft", "known_error": "We have no test on magnets, and in our tests on 54 other crystals with direct gaps over 1.2 eV, it missed the refractive index measured below the gap by 3% on average."}, "notes": ["HSE06 can open a false gap in a magnetic chalcogenide, pnictide or intermetallic compound of V, Cr, Fe, Co or Ni that is really a metal, or make a real gap far too wide: in one of our tests three times the measured one.", "The onsets share the error of HSE06's gap. In our tests on 44 magnetic insulators of 3d metals, HSE06 missed the measured gap, mostly an edge of absorption, by 0.7 eV on average, and was usually too wide.", "The remaining notes are on the crystal's structure and ground state.", "r²SCAN's large moments can open a gap in a chalcogenide or pnictide of Fe, Co or Ni that is really a metal, as FeSe is, though a real gap may also be over twice as wide.", "r²SCAN can choose the wrong magnetic order, or give one to a crystal that really has none.", "r²SCAN puts the magnetic metals Cr, Fe and Co too low in energy beside many of their compounds, so this crystal's energy above the hull may be too high."], "caution": "Some of these results are doubtful; see the notes after them.", "structure": {"cell": {"a": 8.272, "b": 3.624, "c": 9.063, "beta": 113.83}, "sites": [["K", "2e", 0.2333, 0.25, 0.2521], ["Co", "2e", 0.0796, 0.25, 0.6042], ["Mo", "2e", 0.6903, 0.25, 0.1668], ["S", "2e", 0.1179, 0.25, 0.8593], ["S", "2e", 0.5289, 0.25, 0.861], ["S", "2e", 0.7804, 0.25, 0.4535]], "relaxed_in": "r²SCAN", "starting_structure": "a calculated one from the Alexandria database"}, "values": {"refractive_index_at_long_wavelengths": 2.76, "electronic_permittivity": 7.62, "refractive_index_at_589_nm": 3.58, "refractive_index_at_589_nm_by_polarisation": {"at 25° from a": 2.47, "along b": 3.78, "at 49° from c": 4.26}, "birefringence_at_long_wavelengths": 0.731, "birefringence_at_589_nm": 1.786, "abbe_number": null, "onset_of_direct_absorption_at_1_per_μm_eV": 1.65, "onset_above_band_gap_eV": 0.11, "onset_of_direct_absorption_at_10_per_μm_eV": 2.17, "direct_absorption_at_589_nm_per_μm": 3.7, "efficiency_of_an_ideal_solar_cell_0.5_μm_thick_by_direct_absorption_percent": 20.6}, "ground_state": {"method": "r²SCAN", "program": "dft", "energy_above_hull_meV_per_atom": 41, "magnetic_order": "antiferromagnetic"}, "notes_on_the_results": {"notes": ["Every transition is moved up by 1.28 eV, which makes the least direct gap 1.64 eV, as in HSE06. The band gap in HSE06 is 1.54 eV, and without phonons nothing is absorbed between the two.", "The transition across r²SCAN's least direct gap is weak: its Kane energy 2|p|²/m is 0.02 eV, as a mean over polarisations. The first transition at that point whose mean Kane energy is 1 eV or more lies 1.47 eV higher.", "Some polarisation reaches 1 per μm at 1.64 eV, but from 1.81 to 2.04 eV none does, and only at 2.21 eV do they all. The first polarisation lies along b and the last at 24° from a, 90° apart. In between, the strongest absorption falls back to 0.50 per μm, at 2.01 eV.", "Up to 9 eV, the mean ε₂, smoothed by 0.1 eV, has 5 peaks, of which the lowest in energy and the most prominent are 5.8 at 2.7 eV, 7.5 at 3.7 eV, 5.8 at 5.7 eV and 7.0 at 7.2 eV.", "Light of 589 nm lies above the direct gap, so the index there is the real part of a complex one, which we haven't tested and which can change fast with the wavelength. The mean index rises by 0.2688 from 656 to 486 nm, for an Abbe number of 9.6, which doesn't count, since the crystal absorbs at or near those wavelengths.", "Sunlight (AM1.5G) offers 27.6 mA/cm² above the band gap of 1.54 eV, of which a film 500 nm thick on a mirror, with no reflection at its front, absorbs 18.2 by direct transitions. With only the radiative loss of a perfect absorber with that gap, a film's efficiency would be 20.6%. That is as uncertain as the absorption near the edge.", "The shift exceeds the gap that it corrects, so the strength of the absorption near the edge is uncertain. Where that absorption is strong, the index is uncertain too, even at long wavelengths. In a magnet one shift for all transitions is crude, and those within an ion's own shell, which colour many such crystals, are missing.", "A weaker band lies below the main absorption, and the onset at 1 per μm may be either's."]}, "run_times": {"this_property": ["HSE06 single point with band energies (24 atoms, 18 k-points, bands at 8 k-points, spin-polarised): 1.7 min on 16 vCPUs (Intel Xeon).", "r²SCAN single point with independent-particle optics (24 atoms, 96 k-points, 251 bands, k·p interpolation between the k-points, spin-polarised): 2.9 min on 16 vCPUs (Intel Xeon).", "r²SCAN single point with independent-particle optics (24 atoms, 96 k-points, 1 k-point for the optics, 70 empty bands, spin-polarised): 59 s on 16 vCPUs (Intel Xeon).", "Together these used 89 vCPU-minutes."]}}